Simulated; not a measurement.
{"formula": "LaMn4Am3O12", "space_group": "Pm", "property": "electric field gradients and quadrupole couplings", "method": {"name": "r²SCAN+U (U = 1.7 eV on Mn)", "program": "dft", "known_error": "In our tests on 74 crystals, none a known magnet or with a U, 83 quadrupole couplings lay typically 10% from the measured ones, but small ones can be far off, and in four salts with nearly degenerate d orbitals Fe's Mössbauer splittings were mostly 1.6 to 3 times too large."}, "notes": ["The gradients are for atoms at rest. Vzz is the tensor's principal value of largest size. A coupling is the size of eQVzz/h, for the isotope's tabulated quadrupole moment Q (Stone, IAEA, INDC(NDS)-0833, 2021). A site's number counts its element's sites in the structure's order.", "Spin–orbit coupling is left out, which can move the gradients at and beside Am. In our tests it moved some heavy elements' by next to nothing, and Bi's in Bi₂Se₃ by over half.", "The gradients are those of the magnetic state, whose order, uneven filling of the orbitals or slight distortion can give a site a gradient or an asymmetry that the structure's symmetry forbids. Where it makes a site's atoms differ, the largest is given. An NQR line leaves out the hyperfine field of that order, which would split it.", "The remaining notes are on the crystal's structure and ground state.", "Nearly all the compounds of Am from which the hull is built are copies of like elements' compounds, so a missing competing phase is likelier than usual.", "A partly filled 5f shell has several states in r²SCAN, and a calculation can end in one that is up to 0.1 eV per atom above the lowest, with another gap and another ranking of the magnetic orders. In our tests against measurement, r²SCAN bound trivalent americium too weakly, by about 0.8 eV for each Am atom, and tetravalent by 0.4. So it can make americium divalent where it really isn't.", "The ground state's moments on americium are the spins alone, without the orbital moments that spin–orbit coupling brings. In trivalent americium, the usual kind, the orbital moment cancels the spin, so americium may really have no moment.", "r²SCAN puts the filled 5f levels of americium too high and the empty ones too low, which can close a gap, and then makes its magnetic order unreliable.", "r²SCAN+U can choose the wrong magnetic order, or give one to a crystal that really has none."], "caution": "The crystal's structure or ground state is in some doubt; see the notes after the results.", "values": {"sites": {"La": {"Vzz_1e21_V_per_m2": 14.2, "asymmetry": 0.42, "isotope": "139La", "quadrupole_coupling_size_MHz": 70.6, "highest_NQR_line_MHz": 14.9}, "Mn1": {"Vzz_1e21_V_per_m2": -0.92, "asymmetry": 0.61, "Vzz_axis": "at 79° to its shortest bond (to O)", "isotope": "55Mn", "quadrupole_coupling_size_MHz": 7.36, "highest_NQR_line_MHz": 2.08}, "Mn2": {"Vzz_1e21_V_per_m2": -0.79, "asymmetry": 0.58, "Vzz_axis": "at 51° to its shortest bond (to O)", "isotope": "55Mn", "quadrupole_coupling_size_MHz": 6.3, "highest_NQR_line_MHz": 1.79}, "Am1": {"Vzz_1e21_V_per_m2": null}, "Am2": {"Vzz_1e21_V_per_m2": null}, "Am3": {"Vzz_1e21_V_per_m2": null}, "O1": {"Vzz_1e21_V_per_m2": 5.59, "asymmetry": 0.31, "isotope": "17O", "quadrupole_coupling_size_MHz": 3.46, "highest_NQR_line_MHz": 1.02}, "O2": {"Vzz_1e21_V_per_m2": 6.08, "asymmetry": 0.27, "isotope": "17O", "quadrupole_coupling_size_MHz": 3.76, "highest_NQR_line_MHz": 1.11}, "O3": {"Vzz_1e21_V_per_m2": 5.32, "asymmetry": 0.3, "isotope": "17O", "quadrupole_coupling_size_MHz": 3.29, "highest_NQR_line_MHz": 0.971}, "O4": {"Vzz_1e21_V_per_m2": 5.5, "asymmetry": 0.17, "isotope": "17O", "quadrupole_coupling_size_MHz": 3.4, "highest_NQR_line_MHz": 1.02}, "O5": {"Vzz_1e21_V_per_m2": 5.15, "asymmetry": 0.48, "isotope": "17O", "quadrupole_coupling_size_MHz": 3.19, "highest_NQR_line_MHz": 0.918}, "O6": {"Vzz_1e21_V_per_m2": 4.8, "asymmetry": 0.49, "isotope": "17O", "quadrupole_coupling_size_MHz": 2.97, "highest_NQR_line_MHz": 0.854}, "O7": {"Vzz_1e21_V_per_m2": 4.85, "asymmetry": 0.4, "isotope": "17O", "quadrupole_coupling_size_MHz": 3.0, "highest_NQR_line_MHz": 0.875}, "O8": {"Vzz_1e21_V_per_m2": 5.43, "asymmetry": 0.65, "isotope": "17O", "quadrupole_coupling_size_MHz": 3.36, "highest_NQR_line_MHz": 0.943}}}, "structure": {"cell": {"a": 5.441, "b": 7.599, "c": 5.837, "beta": 90.32}, "sites": [["La", "1a", 0.002, 0, -0.001], ["Mn", "2c", 0.0127, 0.2511, 0.5591], ["Mn", "2c", 0.5129, 0.2526, 0.0615], ["Am", "1a", 0.5201, 0, 0.4962], ["Am", "1b", 0.0209, 0.5, 0.1249], ["Am", "1b", 0.5059, 0.5, 0.6238], ["O", "1a", 0.1002, 0, 0.58], ["O", "1a", 0.4388, 0, 0.0824], ["O", "1b", 0.6026, 0.5, 0.0326], ["O", "1b", 0.927, 0.5, 0.5362], ["O", "2c", 0.2211, 0.2944, 0.8841], ["O", "2c", 0.3053, 0.2907, 0.3836], ["O", "2c", 0.7196, 0.2096, 0.7339], ["O", "2c", 0.8033, 0.2147, 0.2416]], "relaxed_in": "r²SCAN+U (U = 1.7 eV on Mn)", "starting_structure": "a guess, made by putting other elements into another crystal's structure, with its cell estimated from like compounds, by learned potentials and a fit to DFT's volumes"}, "ground_state": {"method": "r²SCAN+U", "program": "dft", "energy_above_hull_meV_per_atom": 15, "magnetic_order": "ferrimagnetic", "kind_of_order_is_decided_in_this_method": false}, "notes_on_the_results": {"notes": ["In 10²¹ V/m², Vzz comes out as −25.8 (asymmetry 0.76) at Am1, −28.9 (asymmetry 0.61) at Am2 and −25.4 (asymmetry 0.69) at Am3. That isn't given as a value, since the f shell may be partly filled, and this calculation can't be relied on for which of its orbitals are filled.", "By Löwdin's projections, Mn1's d orbitals hold 5.06 electrons, and dxy + dx²−y² − (dxz + dyz)/2 − dz² is −0.26, with z along the axis of Vzz; Mn2's d orbitals hold 5.06 electrons, and dxy + dx²−y² − (dxz + dyz)/2 − dz² is −0.01, with z along the axis of Vzz. These counts move charge from anions to cations, so they compare only between sites with like neighbours, and to about 0.03 electron. A positive imbalance makes Vzz more positive, but uneven p orbitals, which aren't counted, often outweigh it.", "At La, O1, O2, O3, O4, O5, O6, O7 and O8, a coarser mesh of k-points may change the gradient by up to a quarter, or by 0.04 × 10²¹ V/m² where it is small.", "The remaining notes are on the crystal's structure and ground state.", "The electrons with a U may settle in several states, and this is the lowest that a search found in this cell.", "The crystal comes out as a metal with its U, which suits insulators: a U favours moments, and an order of charges or orbitals that would open a gap can be missed.", "Spin–orbit coupling takes the ground state's density of states at the Fermi level from 0.05 to 0.25 per eV per atom."]}, "run_times": {"this_property": ["r²SCAN+U single point with electric field gradients, 2 runs (20 atoms, spin-polarised): 3.2 min (768 k-points) and 4.7 min (392 k-points) on 16 vCPUs.", "r²SCAN+U single point (20 atoms, 392 k-points, spin-polarised): 9.9 min on 16 vCPUs (Intel Xeon).", "Together these used 4.8 vCPU-hours."]}}